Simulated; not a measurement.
{"formula": "SmYS2Br2", "space_group": "Pmm2", "property": "band gap", "method": {"name": "HSE06, without phonons or spin–orbit coupling", "program": "our DFT code", "known_error": "In our tests on six semiconductors with 4f electrons in the core, HSE06's gap was narrower than the measured one, mostly an edge of absorption, by 0.35 eV on average and by up to 0.6."}, "notes": ["Real 4f levels can lie within the gap, and absorb light below it.", "The remaining notes are on the crystal's structure and ground state.", "Sm is calculated as trivalent, with its 4f electrons held in the core, so their moment and levels are left out. Its PAW file is pslibrary's, regenerated with an added f projector that was set by agreement with VASP.", "Sm's empty 4f level may really lie below the conduction band, and narrow the gap."], "caution": "The crystal's structure or ground state is in some doubt; see the notes after the results.", "values": {"band_gap_eV": 3.75, "gap_type": "direct", "valence_top_at": "Γ", "conduction_bottom_at": "Γ", "least_direct_gap_eV": 3.75}, "structure": {"cell": {"a": 4.127, "b": 5.404, "c": 8.002}, "sites": [["Sm", "1a", 0, 0, 0], ["Y", "1d", 0.5, 0.5, 0.291], ["S", "1b", 0, 0.5, 0.065], ["S", "1c", 0.5, 0, 0.2365], ["Br", "1b", 0, 0.5, 0.5308], ["Br", "1c", 0.5, 0, 0.7521]], "relaxed_in": "r²SCAN+rVV10", "starting_structure": "a calculated one from the Open Quantum Materials Database"}, "ground_state": {"method": "r²SCAN+rVV10", "program": "our DFT code", "energy_above_hull_meV_per_atom": 29, "band_gap_eV": 3.13, "magnetic_order_without_4f_moments": "none"}, "notes_on_the_results": {"notes": ["The remaining notes are on the crystal's structure and ground state.", "The crystal's relaxation moved far from the starting structure."]}, "run_times": {"this_property": ["Our DFT code, HSE06 single point with band energies (6 atoms, 32 k-points, bands at 1 k-point): 21 s on 16 vCPUs (Intel Xeon)."]}}